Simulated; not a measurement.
{"formula": "CaCrCoP2", "space_group": "I-4m2", "property": "Bader charges", "method": {"name": "r²SCAN, with Bader's analysis of the density", "program": "our DFT code", "known_error": "In our tests on over 100 crystals, our DFT code's and VASP's mean charges of an element differed by 0.01 e in the median, and by about 0.3 e at most, in perchlorates, where our DFT code's match a calculation with all the electrons."}, "notes": ["A Bader charge is not an oxidation state: in a salt it's usually smaller, and in an alloy it also counts how the atoms share the space.", "Our own script averages the atoms' charges, and gives any maximum of the density on a bond between two like atoms of a non-metal or metalloid to those atoms.", "Electrons between the atoms, as in an electride, count as an atom's unless the density has a maximum there.", "The remaining notes are on the crystal's structure and ground state.", "r²SCAN puts the magnetic metals Cr, Fe and Co too low in energy beside many of their compounds, so one that has been made can seem unstable, most of all where that element is among its competing phases.", "r²SCAN can give a metal moments that are too large, or that the real one lacks, and can choose the wrong order."], "structure": {"cell": {"a": 3.849, "c": 10.734}, "sites": [["Ca", "2a", 0, 0, 0], ["Cr", "2c", 0, 0.5, 0.25], ["Co", "2d", 0, 0.5, 0.75], ["P", "4e", 0, 0, 0.3614]], "relaxed_in": "r²SCAN", "starting_structure": "a calculated one from the Alexandria database"}, "values": {"mean_charges_e": {"Ca": 1.44, "Cr": 0.83, "Co": 0.02, "P": -1.15}, "mean_basin_volumes_Å3": {"Ca": 13.2, "Cr": 10.9, "Co": 12.7, "P": 21.4}}, "ground_state": {"method": "r²SCAN", "program": "our DFT code", "energy_above_hull_meV_per_atom": 39, "magnetic_order": "antiferromagnetic"}, "run_times": {"this_property": ["Our DFT code, r²SCAN single point with Bader charges (10 atoms, 600 k-points, spin-polarised): 25 s on 16 vCPUs (AMD EPYC)."]}}